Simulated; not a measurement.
{"formula": "P2O5", "space_group": "Fdd2", "property": "second-order optical susceptibility", "method": {"name": "r²SCAN perturbation theory to third order, for the electrons at low frequency with the ions held", "program": "The DFT code, with our own scripts for the figures over directions", "known_error": "In our tests on 17 crystals with gaps over 1.5 eV in r²SCAN, a main entry was typically 15% from the one measured with infrared light and at worst 3 times it, in NaNO₂, and small entries were far rougher."}, "notes": ["The response has local fields but no excitons, and keeps r²SCAN's own gap, which is about 6.4 eV on its k-mesh, though a mesh can miss the band edges.", "d is half of χ⁽²⁾, in Voigt's notation with x, y and z along a, b and c. Symmetry, and Kleinman's at low frequency, gives the entries that aren't listed, and all change sign in the inverted crystal.", "A powder's d is Kurtz and Perry's root mean square over orientations, which ignores phase matching. The largest d is a size, without its sign.", "Miller's ratio is the powder's d over the cube of the mean linear susceptibility.", "The remaining notes are on the crystal's structure and ground state.", "A real form can lie above another if it is made at high pressure or temperature. DFT can also misrank two forms, as r²SCAN puts rutile above anatase, and hcp Co above bcc.", "The gap in r²SCAN is typically 20 to 30% too narrow, by our tests."], "values": {"powder_d_pm_per_V": 0.44, "largest_d_with_pump_and_harmonic_polarised_alike_pm_per_V": 0.57, "light_polarised_for_that_d": "at θ = 44° from z and φ = 0° from x", "d_pm_per_V": {"d33": 0.42, "d31": 0.39, "d32": 0.32}, "refractive_indices_for_light_polarised": {"along a": 1.568, "along b": 1.579, "along c": 1.534}, "miller_ratio_pm_per_V": 0.149}, "measured": ["Measured: refractive index 1.578 (O-form, orthorhombic, at 589 nm, middle principal value).", "Measured: refractive index 1.545 (orthorhombic, at 589 nm, least principal value, metastable phase).", "Measured: refractive index 1.545 (O-form, orthorhombic, at 589 nm, least principal value).", "Measured: refractive index 1.589 (orthorhombic, at 589 nm, greatest principal value, metastable phase)."], "structure": {"cell": {"a": 8.137, "b": 16.367, "c": 5.32}, "sites": [["P", "16b", 0.0802, 0.0753, 0], ["O", "8a", 0, 0, 0.1431], ["O", "16b", 0.0709, 0.3637, 0.4746], ["O", "16b", 0.0842, 0.3062, 0.0188]], "relaxed_in": "r²SCAN", "starting_structure": "a measured one from the Crystallography Open Database"}, "ground_state": {"method": "r²SCAN", "program": "dft", "energy_above_hull_meV_per_atom": 7, "magnetic_order": "none"}, "notes_on_the_results": {"notes": ["The remaining notes are on the crystal's structure and ground state.", "The crystal lies 7 meV per atom above another structure of this formula, a measured one (COD 2003536) in space group Pnma, whose strongest bonds, judged by their lengths, form layers."]}, "run_times": {"this_property": ["r²SCAN DFPT Raman tensors and χ⁽²⁾ with their ground state (14 atoms, 4×4×4 k-mesh, further k-points of its own for the field's response): 18 s on 16 vCPUs (AMD EPYC)."]}}